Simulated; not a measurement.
{"formula": "Co(BF4)2", "space_group": "C2/c", "property": "Bader charges", "method": {"name": "r²SCAN+U+rVV10 (U = 2.3 eV on Co), with Bader's analysis of the density", "program": "our DFT code", "known_error": "In our tests on over 100 crystals, our DFT code's and VASP's mean charges of an element differed by 0.01 e in the median, and by about 0.3 e at most, in perchlorates, where our DFT code's match a calculation with all the electrons."}, "notes": ["A Bader charge is not an oxidation state: in a salt it's usually smaller, and in an alloy it also counts how the atoms share the space.", "Our own script averages the atoms' charges, and gives any maximum of the density on a bond between two like atoms of a non-metal or metalloid to those atoms.", "The remaining notes are on the crystal's structure and ground state.", "In our tests on five chlorides and bromides, the gap in r²SCAN with a U was up to 1.5 eV too narrow. We have tested no fluoride, whose gap may be several eV too narrow.", "r²SCAN+U+rVV10 can choose the wrong magnetic order, or give one to a crystal that really has none."], "caution": "The crystal's structure or ground state is in some doubt; see the notes after the results.", "values": {"mean_charges_e": {"Co": 1.58, "B": 2.52, "F": -0.83}, "mean_basin_volumes_Å3": {"Co": 10.1, "B": 1.0, "F": 14.0}}, "structure": {"cell": {"a": 12.194, "b": 6.356, "c": 8.744, "beta": 132.51}, "sites": [["Co", "4e", 0, 0.0322, 0.25], ["B", "8f", 0.0896, 0.2585, 0.0351], ["F", "8f", 0.0599, 0.2053, 0.6436], ["F", "8f", 0.1064, 0.2345, 0.2125], ["F", "8f", 0.1303, 0.451, 0.0272], ["F", "8f", 0.1713, 0.0948, 0.0366]], "relaxed_in": "r²SCAN+U+rVV10 (U = 2.3 eV on Co)", "starting_structure": "a calculated one from the Alexandria database"}, "ground_state": {"method": "r²SCAN+U+rVV10", "program": "our DFT code", "energy_above_hull_meV_per_atom": 11, "magnetic_order": "ferromagnetic", "kind_of_order_is_decided_in_this_method": false}, "notes_on_the_results": {"notes": ["The remaining notes are on the crystal's structure and ground state.", "Started from a learned potential's guess instead, DFT relaxes the crystal into another form, with space group C2/c and 10.73 Å³ per atom, which is 33 meV per atom lower, and which the energy above the hull doesn't count.", "The magnetic order is undecided, since the lowest states are too close to rank with confidence.", "The gap depends on the order: in r²SCAN+U+rVV10 and on the same k-points, another state, with opposed spins and no net moment, has a gap that is 0.06 eV wider."]}, "run_times": {"this_property": ["Our DFT code, r²SCAN+U+rVV10 single point with Bader charges (22 atoms, 144 k-points, spin-polarised): 37 s on 16 vCPUs (AMD EPYC)."]}}